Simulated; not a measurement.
{"formula": "Cs3TiCl7", "space_group": "P4/mbm", "property": "refractive index and optical absorption", "method": {"name": "r²SCAN+rVV10 by independent particles, moved to HSE06's gap, without excitons, local fields, phonons or spin–orbit coupling", "program": "dft", "known_error": "In our tests on 54 crystals with direct gaps over 1.2 eV, it missed the refractive index measured below the gap by 3% on average, while Abbe numbers were about a quarter too high, and absorption near the edge was often only half the measured."}, "notes": ["The onsets share the error of HSE06's gap. We have no test on such crystals, and in our tests on other compounds of early transition metals HSE06 was usually wider than the measured gap, mostly an edge of absorption, by 0.4 to 1.0 eV.", "The remaining notes are on the crystal's structure and ground state.", "The gap of a halide in r²SCAN+rVV10 is typically 25 to 35% too narrow, by our tests."], "values": {"refractive_index_at_long_wavelengths": 1.81, "electronic_permittivity": 3.26, "refractive_index_at_589_nm": 1.87, "birefringence_at_long_wavelengths": 0.001, "birefringence_at_589_nm": 0.004, "abbe_number": 14, "onset_of_direct_absorption_at_1_per_μm_eV": 3.13, "onset_above_band_gap_eV": 0.06, "onset_of_direct_absorption_at_10_per_μm_eV": 3.84, "direct_absorption_at_589_nm_per_μm": 0, "efficiency_of_an_ideal_solar_cell_0.5_μm_thick_by_direct_absorption_percent": 2.7}, "structure": {"cell": {"a": 9.866, "c": 7.158}, "sites": [["Cs", "2a", 0, 0, 0], ["Cs", "4h", 0.178, 0.678, 0.5], ["Ti", "2d", 0, 0.5, 0], ["Cl", "2b", 0, 0, 0.5], ["Cl", "4g", 0.1675, 0.6675, 0], ["Cl", "8k", 0.3817, 0.8817, 0.2326]], "relaxed_in": "r²SCAN+rVV10", "starting_structure": "a calculated one from the Alexandria database"}, "ground_state": {"method": "r²SCAN+rVV10", "program": "dft", "energy_above_hull_meV_per_atom": 32, "magnetic_order": "none"}, "notes_on_the_results": {"notes": ["Every transition is moved up by 1.01 eV, which makes the least direct gap 3.07 eV, as in HSE06. That is also its band gap.", "The transition across r²SCAN+rVV10's least direct gap, at Γ, is weak: its Kane energy 2|p|²/m is 0.02 eV, as a mean over polarisations (0.00 across c and 0.04 along c). Several states lie at each end, and the Kane energy is summed over those at one end. The first transition at that point whose mean Kane energy is 1 eV or more lies 0.79 eV higher.", "The polarisations' onsets lie close together: their spread, from where one reaches 1 per μm to where all do, is 0.03 eV.", "Up to 10 eV, the mean ε₂, smoothed by 0.1 eV, has 5 peaks, of which the lowest in energy and the most prominent are 0.51 at 3.3 eV, 4.4 at 4.6 eV, 2.8 at 5.9 eV and 3.5 at 7.6 eV.", "Sunlight (AM1.5G) offers 1.5 mA/cm² above the band gap of 3.07 eV, of which a film 500 nm thick on a mirror, with no reflection at its front, absorbs 1.1. With only the radiative loss of a perfect absorber with that gap, a film's efficiency would be 2.7%."]}, "run_times": {"this_property": ["HSE06 single point with band energies (22 atoms, 16 k-points, bands at 1 k-point): 22 s on 32 vCPUs (Intel Xeon).", "r²SCAN+rVV10 single point with independent-particle optics (22 atoms, 24 k-points, 12-point k-mesh for the optics, 219 bands, k·p interpolation between the k-points): 2.2 min on 4 vCPUs (Intel Xeon).", "r²SCAN+rVV10 single point with independent-particle optics (22 atoms, 24 k-points, 1 k-point for the optics, 53 empty bands): 72 s on 4 vCPUs (Intel Xeon).", "Together these used 25 vCPU-minutes."]}}